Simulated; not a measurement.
{"formula": "Te3Br", "space_group": "P-1", "property": "refractive index and optical absorption", "method": {"name": "r²SCAN+rVV10 by independent particles, moved to HSE06's gap, without excitons, local fields, phonons or spin–orbit coupling", "program": "dft", "known_error": "In our tests on 54 crystals with direct gaps over 1.2 eV, it missed the refractive index measured below the gap by 3% on average, while Abbe numbers were about a quarter too high, and absorption near the edge was often only half the measured."}, "notes": ["If p, d or f levels of Te form a band edge, spin–orbit coupling mixes them, which can brighten a weak or forbidden transition, though not one that parity forbids, and can shrink the spread between polarisations.", "The onsets share the error of HSE06's gap. In our tests on 150 semiconductors to which it gave 1 to 4 eV, HSE06 missed the measured gap by 0.3 eV on average, and was up to about 1 eV too narrow in ionic ones.", "Coordinates of k are in the reciprocal axes of the conventional cell.", "The remaining notes are on the crystal's structure and ground state.", "Without spin–orbit coupling, a narrow gap in r²SCAN+rVV10 of a compound of Sb, Te, Hg or Tl can be too wide as well as too narrow."], "caution": "Some of these results are doubtful; see the notes after them.", "structure": {"cell": {"a": 6.759, "b": 6.854, "c": 6.875, "alpha": 105.78, "beta": 93.8, "gamma": 103.71}, "sites": [["Te", "2i", 0.0315, 0.161, 0.4031], ["Te", "2i", 0.3255, 0.6946, 0.425], ["Te", "2i", 0.3194, 0.4764, 0.7193], ["Br", "2i", 0.3286, 0.1696, 0.9568]], "relaxed_in": "r²SCAN+rVV10", "starting_structure": "a calculated one from the Alexandria database"}, "values": {"refractive_index_at_long_wavelengths": 3.62, "electronic_permittivity": 13.1, "refractive_index_at_589_nm": 4.93, "refractive_index_at_589_nm_by_polarisation": {"at 19° from c": 3.97, "at 29° from a": 5.1, "at 44° from b": 5.64}, "birefringence_at_long_wavelengths": 0.767, "birefringence_at_589_nm": 1.667, "abbe_number": null, "onset_of_direct_absorption_at_1_per_μm_eV": 1.47, "onset_above_band_gap_eV": 0.26, "onset_of_direct_absorption_at_10_per_μm_eV": 1.81, "direct_absorption_at_589_nm_per_μm": 33, "efficiency_of_an_ideal_solar_cell_0.5_μm_thick_by_direct_absorption_percent": 25.8}, "ground_state": {"method": "r²SCAN+rVV10", "program": "dft", "energy_above_hull_meV_per_atom": 43, "magnetic_order": "none"}, "notes_on_the_results": {"notes": ["Every transition is moved up by 0.41 eV, which makes the least direct gap 1.35 eV, as in HSE06. The band gap in HSE06 is 1.21 eV, and without phonons nothing is absorbed between the two.", "The transition across r²SCAN+rVV10's least direct gap, at the zone-boundary point k = (0.5, 0, 0), is weak: its Kane energy 2|p|²/m is 0.81 eV, as a mean over polarisations. The first transition at that point whose mean Kane energy is 1 eV or more lies 0.48 eV higher.", "Some polarisation reaches 1 per μm at 1.37 eV, and at 1.75 eV all of them do, a spread of 0.38 eV. The first polarisation lies at 30° from a and the last at 10° from c, 89° apart.", "Up to 8 eV, the mean ε₂, smoothed by 0.1 eV, has a peak of 22 at 2.9 eV.", "Light of 589 nm lies above the direct gap, so the index there is the real part of a complex one, which we haven't tested and which can change fast with the wavelength. The mean index doesn't rise from 656 nm to 486, where it is 5.22 and 4.21, so it has no Abbe number.", "Sunlight (AM1.5G) offers 39.6 mA/cm² above the band gap of 1.21 eV, of which a film 500 nm thick on a mirror, with no reflection at its front, absorbs 30.9 by direct transitions. With only the radiative loss of a perfect absorber with that gap, a film's efficiency would be 25.8%.", "Spin–orbit coupling, which is left out, narrows the least direct gap by 0.12 eV, and may move the onsets by as much."]}, "run_times": {"this_property": ["HSE06 single point with band energies (8 atoms, 60 k-points, bands at 11 k-points): 36 s on 32 vCPUs (Intel Xeon).", "r²SCAN+rVV10 single point with independent-particle optics (8 atoms, 120 k-points, 60-point k-mesh for the optics, 106 bands, k·p interpolation between the k-points): 23 s on 16 vCPUs (Intel Xeon).", "r²SCAN+rVV10 single point with independent-particle optics (8 atoms, 120 k-points, 1 k-point for the optics, 15 empty bands): 29 s on 16 vCPUs (Intel Xeon).", "Together these used 33 vCPU-minutes."]}}